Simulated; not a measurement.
{"property": "formation energy and charge levels of a defect in a 2D semiconductor or insulator", "host": "monolayer ZrNCl (β)", "formula": "ZrNCl", "defect": "the atoms of OH on a site of Cl", "symbol": "OH_Cl", "series": ["Groups on a site of Cl, in monolayer ZrNCl, with what is put in changing", "Monolayers with OH on the site of an anion, with the host changing"], "method": "Plane-wave PAW DFT in our DFT code, on a free-standing monolayer that repeats only in its plane, with no symmetry and no vibrations. r²SCAN+rVV10 made 76 rough relaxations in a cell of 72 sites at one k-point, from different sites, remade bonds, random moves and net spins, and from the lowest neutral shapes among 120 relaxations in a learned potential. The search had no starts from the learned potential PET-MAD. In 3,051 other cases its starts gave a neutral form over 0.1 eV (4% of a typical gap) below the other first starts' in 1.0%, and such a form of another defect in 2.4%. That test covered only neutral states. r²SCAN+rVV10 relaxed the lowest few at each charge in the main cell of 162 sites at Γ, and HSE06, which has no dispersion here, relaxed the lowest few of those, and each charge's shape at the next. r²SCAN+rVV10 also tried HSE06's lowest. rev-vdW-DF2 relaxed only r²SCAN+rVV10's lowest, or failing that HSE06's. Each of these three functionals has its own lattice, which is held. Forces were brought under 0.025 eV/Å. The charges from −2 to +2 were tried. The screened hybrid is a single point on HSE06's structure. It is r²SCAN with a share of exact exchange that follows the sheet's calculated screening, from 16% at short range to 100% at long range. Spin–orbit coupling is only in the values that name it, which are single points with any moment along the normal. Each listed charge's lowest state in the main cell was tested by our DFT code's search for lower electronic states. A charged cell is corrected to a lone defect by our own form of the dielectric-slab correction (after Komsa and others, Phys. Rev. X 4, 031044), with r²SCAN+rVV10's static polarisabilities and the far atoms' potentials.", "lab_check_and_known_error": "This kind missed its lab check for levels, sites and ionisation energies, and passed it for the type of doping. The levels were measured by tunnelling in Mo and W dichalcogenides on substrates, while these sheets are free, and are themselves uncertain by 0.1 to 0.35 eV. With spin–orbit shifts added, HSE06's one-electron levels missed 21 measured depths by 0.30 eV on average (14% of the gap, against a mark of 10%), mostly by being shallower, and ordered 87% of clearly different pairs rightly. Its charge transition levels missed 12 by 0.29 eV (15%), the screened hybrid's by 0.27 (14%), and both ordered only 55% rightly. HSE06 had the measured type of doping in 24 of 26 cases, and the site, shape or spin in 10 of 14, some of them measured on thicker crystals, and two hosts' ionisation energies missed by 3% on average. Before doubtful measurements were set aside those were 25 of 29, 10 of 15 and, for three hosts, 6%. No formation energy was checked against a measurement. In r²SCAN+rVV10, and mostly in Mo and W dichalcogenides, a cell about twice as large moved formation energies and levels by 0.02 eV on average (under 1% of the mean energy or gap), though a shallow carrier's can move by 0.2. In that functional VASP repeated 49 formation energies to 0.02 eV on average (0.7% of their mean size), and 99 levels to under 0.01 eV (0.3% of the gap). In 59 cases from across this kind, a search with three times the starts found an HSE06 state that was over 0.1 eV lower (4% of a typical gap) at 10 of 195 charges, by up to 0.85 eV, though at none in a Mo or W dichalcogenide.", "definitions": "A defect counts as named while its guests stay near their sites and no other atom leaves its own by most of a bond. Other defects of the same atoms, such as swaps, weren't searched in full. Charge transition levels are thermodynamic, between the lowest shapes and spins found at each charge, and include the weakly screened energy of charging a sheet in vacuum. Of the band gaps, only the screened hybrid's and G₀W₀'s have that energy too, so a level just beyond another method's edge (a negative depth) can be inside a free sheet's gap. The screened hybrid's depths can be a few tenths of an eV too large, as its gap is mostly wider than G₀W₀'s and lacks spin–orbit coupling. A substrate or a dielectric would narrow the gap, and make donors and acceptors shallower. A carrier spreads over the cell if its mean weight on the outer half of the atoms is over 60% of that on all. A charge that is only such a carrier isn't counted, and a method that doesn't hold a charge has no value for its levels. A defect that is positive at mid-gap acts as a donor, and one that is negative as an acceptor, while a neutral one may still be a deep trap. There two charges are given where a level lies within 0.1 eV, and a neutral defect's spread carrier counts as given up. The screening length is 2π times the in-plane polarisability. One-electron levels are Kohn–Sham eigenvalues above that method's valence band, aligned by the far atoms with no charge correction. They're among the ten bands on either side of the last filled one, less those that spread over the cell. Without spin or spin–orbit coupling each holds two electrons. HSE06's solid reservoirs have r²SCAN+rVV10's cells, which are scaled to its own minimum unless they hold layers, chains or molecules. In a limit that is rich in one of the host's elements, the monolayer sets the other's, and no further compound is considered. A method in which the monolayer is unstable against its elements has no such limits. Heights count from the bent sheet, and nearest atoms are in Å from the defect's middle, with z along the normal. Moments are Hirshfeld's. A small v is a vacancy.", "notes": ["In HSE06 the level to the charge +2 lies well inside the valence band, and isn't listed.", "At the charge -1, r²SCAN+rVV10 didn't hold a further electron at the defect.", "At the charge -2, r²SCAN+rVV10 didn't hold a further electron at the defect.", "In the screened hybrid the charge +1 isn't listed as stable, since it's the lowest only at Fermi levels where the perfect sheet itself traps carriers, or within 0.05 eV of those."], "host_values": {"lattice_constants_Å": {"HSE06": [3.604], "r²SCAN+rVV10": [3.604], "rev-vdW-DF2": [3.609]}, "bonds_in_HSE06_Å": {"Zr–N": [2.13, 2.15], "Zr–Cl": [2.75]}, "band_gap_eV": {"HSE06": 2.89, "screened hybrid": 3.88, "r²SCAN+rVV10": 2.19, "rev-vdW-DF2": 1.91, "r²SCAN+rVV10 with spin–orbit coupling": 2.19, "G₀W₀ from r²SCAN, on HSE06's structure": 3.54}, "valence_band_from_the_vacuum_eV": {"HSE06": -7.43, "screened hybrid": -7.97, "r²SCAN+rVV10": -6.95, "rev-vdW-DF2": -6.88, "r²SCAN+rVV10 with spin–orbit coupling": -6.95}, "static_screening_length_in_r²SCAN+rVV10_Å": 63.2, "carriers_trapped_by_the_perfect_sheet": {"about": "In the same cells and methods, the sheet with no defect was searched for a pair of holes or of electrons that traps itself, from joined atoms and broken bonds, and in HSE06 for a single carrier, from a few distortions. A positive depth means that they are lower trapped than in the band, and a negative one that the state is metastable. No barrier to trapping was calculated, and none of this was checked against a measurement.", "states": [{"carriers": "two holes", "structure_in_HSE06": "Of the host's atoms, these have drawn together: N–N from 2.69 to 1.55 Å.", "transition": "(+2/0)", "above_the_valence_band_eV": {"HSE06": -0.13, "screened hybrid": 0.3, "r²SCAN+rVV10": -0.67}}]}, "formation_energy_eV_per_formula_unit": {"HSE06": -5.98, "r²SCAN+rVV10": -6.49, "rev-vdW-DF2": -5.94}}, "formation_energy_when_neutral_eV": {"from O₂ gas, H₂ gas and Cl₂ gas": {"HSE06": -1.34, "r²SCAN+rVV10": -1.2, "rev-vdW-DF2": -1.24}}, "charge_with_the_Fermi_level_at_mid_gap": {"HSE06": "0", "screened hybrid": "0", "r²SCAN+rVV10": "0", "rev-vdW-DF2": "0"}, "charges_stable_within_the_gap": {"HSE06": [0], "screened hybrid": [0]}, "charge_transition_levels": [{"transition": "(+1/0)", "from_the_vacuum_eV": {"HSE06": -7.66, "screened hybrid": -7.68}, "above_the_valence_band_eV": {"HSE06": -0.23, "screened hybrid": 0.29}, "below_the_conduction_band_eV": {"HSE06": 3.12, "screened hybrid": 3.59}, "notes_on_the_results": {"caution": ["In HSE06 and the screened hybrid the perfect sheet's own level for trapped holes is deeper than this one or within 0.2 eV of it, so in this step the defect holds them little better, if at all."]}}], "agreement_of_the_methods": "HSE06, r²SCAN+rVV10 and rev-vdW-DF2 agree on the sign of the formation energy from the elements, and span 0.14 eV, or 10% of the largest. HSE06, screened hybrid, r²SCAN+rVV10 and rev-vdW-DF2 agree on its charge at mid-gap. From the vacuum, the 2 functionals' (+1/0) levels span 0.02 eV, or 1% of HSE06's gap.", "states": [{"charge": 1, "method": "HSE06", "net_spin_μB": 1, "structure": "One O lies 0.62 Å inwards and 0.08 Å sideways from a site of Cl, with 1 H at 0.96 Å and 3 Zr at 2.33 (×2) and 2.42 Å. From it, that site's other neighbours are 3 N at 2.71 Å. One H lies 0.34 Å outwards and 0.09 Å sideways from a site of Cl, with 1 O at 0.96 Å.", "largest_moments_μB": ["N 0.47", "N 0.11", "N 0.08", "N 0.08"], "Bader_charges_e": ["O -1.34", "H +0.61"], "one_electron_levels_in_the_gap_eV": {"HSE06": ["0.81: down, empty, 69% on N, 15% on Cl, 15% on Zr"]}, "charge_correction_eV": 0.9, "nearest_atoms": ["O 0.01 0.00 2.46", "H -0.01 0.00 3.42", "Zr 0.07 -2.00 1.26", "Zr -1.70 1.05 1.26", "Zr 1.83 1.06 1.27", "N 1.88 -1.02 0.79", "N 0.06 2.14 0.79", "N -1.83 -1.06 0.77", "Cl -1.71 -3.02 3.13", "Cl -3.48 0.03 3.13", "Cl 3.61 0.03 3.08", "Cl 1.83 3.11 3.08", "Cl -1.71 3.11 3.08", "Cl 1.84 -3.03 3.08", "N -1.72 1.06 -0.89", "N 0.06 -2.02 -0.89", "N 1.86 1.07 -0.88", "Zr -3.54 -2.04 1.42"]}, {"charge": 0, "method": "HSE06", "net_spin_μB": 0, "structure": "One O lies 0.60 Å inwards from a site of Cl, with 1 H at 0.96 Å and 3 Zr at 2.36 Å. From it, that site's other neighbours are 3 N at 2.70 Å. One H lies 0.36 Å outwards from a site of Cl, with 1 O at 0.96 Å.", "Bader_charges_e": ["O -1.34", "H +0.60"], "one_electron_levels_in_the_gap_eV": {"HSE06": [], "r²SCAN+rVV10 with spin–orbit coupling": []}, "nearest_atoms": ["O 0.00 0.00 2.48", "H 0.00 0.00 3.44", "Zr 0.00 -2.03 1.27", "Zr -1.76 1.01 1.27", "Zr 1.76 1.01 1.27", "N 0.00 2.11 0.80", "N 1.83 -1.06 0.80", "N -1.83 -1.06 0.80", "Cl -1.77 3.08 3.09", "Cl 3.55 -0.01 3.09", "Cl 1.77 3.08 3.09", "Cl 1.78 -3.07 3.09", "Cl -1.79 -3.07 3.09", "Cl -3.56 -0.01 3.09", "N 0.00 -2.07 -0.88", "N 1.79 1.03 -0.88", "N -1.79 1.03 -0.88"]}], "lowest_neutral_shapes_of_the_search": [{"method": "r²SCAN+rVV10, roughly, in the small cell", "above_the_lowest_eV": 0.0, "net_spin_μB": 0, "structure": "One O lies 0.58 Å inwards from a site of Cl, with 1 H at 0.96 Å and 3 Zr at 2.37 Å. From it, that site's other neighbours are 3 N at 2.71 Å. One H lies 0.38 Å outwards from a site of Cl, with 1 O at 0.96 Å."}, {"method": "r²SCAN+rVV10, roughly, in the small cell", "above_the_lowest_eV": 1.23, "net_spin_μB": 0, "structure": "One O lies 0.90 Å inwards from a site of Cl, with 3 Zr at 2.13 and 2.17 (×2) Å. From it, that site's other neighbours are 3 N at 2.55 and 2.63 (×2) Å. One H lies 1.99 Å from the sheet's middle plane, in line with a site of N along the normal, with 1 N at 1.03 Å and 3 Zr at 2.28 Å."}, {"method": "r²SCAN+rVV10, roughly, in the small cell", "above_the_lowest_eV": 1.98, "net_spin_μB": 0, "structure": "One O lies 0.60 Å inwards from a site of Cl, with 1 H at 0.97 Å and 3 Zr at 2.42 (×2) and 2.44 Å. From it, that site's other neighbours are 3 N at 2.68 Å. One H lies 1.57 Å inwards from a site of Cl, with 1 O at 0.97 Å and 3 Zr at 2.12 (×2) and 2.13 Å."}], "run_times": ["r²SCAN+rVV10 single point in our DFT code (72 atoms): 18 s on 4 vCPUs (AMD EPYC).", "r²SCAN+rVV10 rough relaxations of the search, up to eight in turn, in our DFT code, 14 runs (73 atoms): 106 to 1,057 s each on 4 vCPUs (AMD EPYC 9755).", "relaxations with a learned potential, and not DFT (73 atoms): 12 s on one shared H100.", "r²SCAN+rVV10 single point in our DFT code, 4 runs (162 to 163 atoms): 46 to 163 s each on 16 vCPUs (AMD EPYC, AMD EPYC 9755, Intel Xeon Platinum 8488C).", "r²SCAN+rVV10 relaxation in our DFT code, 7 runs (163 atoms): 147 to 371 s each on 16 vCPUs (AMD EPYC 9755, Intel Xeon 6975P-C).", "HSE06 single point in our DFT code (162 atoms): 19 s on one H200.", "HSE06 relaxation in our DFT code, 5 runs (163 atoms): 14 to 105 s each on one H100.", "HSE06 search for a lower electronic state in our DFT code, 3 runs (163 atoms): 44 to 71 s each on one H100.", "r²SCAN+rVV10 search for a lower electronic state in our DFT code, 2 runs (163 atoms): 461 to 589 s each on 16 vCPUs (AMD EPYC 9755).", "screened hybrid single point in our DFT code (162 atoms): 34 s on one H200.", "screened hybrid single point with a search for a lower electronic state in our DFT code, 3 runs (163 atoms): 54 to 125 s each on one H100.", "rev-vdW-DF2 single point in our DFT code (162 atoms): 36 s on 16 vCPUs (AMD EPYC).", "rev-vdW-DF2 relaxation with a search for a lower electronic state in our DFT code, 3 runs (163 atoms): 220 to 612 s each on 16 vCPUs (AMD EPYC 9755).", "r²SCAN+rVV10 spin–orbit single point in our DFT code (162 atoms): 17 s on one H200.", "r²SCAN+rVV10 spin–orbit single point with a search for a lower electronic state in our DFT code, 2 runs (163 atoms): 25 s each on one H100."]}